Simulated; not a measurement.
{"formula": "CaAgBi", "space_group": "P6_3mc", "property": "point defect", "of": {"defect": "Ag on Ca's site"}, "method": {"name": "HSE06 supercell at one k-point, with the atoms held where r²SCAN+rVV10 left them after a search in PBEsol, and corrected for its size", "program": "VASP 6.6.1, with our DFT code for the band gap and the permittivities, and pydefect 0.10.1 for the correction", "known_error": "This sort of defect wasn't checked systematically, but donors' levels deeper than 0.1 eV were 0.3 eV from measured ones on average, and anion vacancies' 0.5 eV; those tests had no host whose gap r²SCAN closes."}, "notes": ["Where Ag has a partly filled d or f shell, its levels are less sure, since its structures and spins come from semilocal functionals, and a hybrid too can misplace such a shell.", "A shallow level's depth isn't the hybrid's own, since the model takes its mass and permittivity from the study in r²SCAN."], "caution": "Some of these results are doubtful; see the notes after them.", "values": {"host_band_gap_eV": 0.13, "stable_charges": [0, -1], "transition_levels": [{"charges": "0/-1", "above_valence_band_eV": 0.0, "below_conduction_band_eV": 0.13, "kind": "shallow acceptor"}]}, "structure": {"cell": {"a": 4.826, "c": 7.761}, "sites": [["Ca", "2a", 0, 0, 0], ["Ag", "2b", "1/3", "2/3", 0.1828], ["Bi", "2b", "1/3", "2/3", 0.7842]], "relaxed_in": "r²SCAN+rVV10", "starting_structure": "a calculated one from the Materials Project"}, "ground_state": {"method": "r²SCAN+rVV10", "program": "our DFT code", "energy_above_hull_meV_per_atom": 0, "magnetic_order": "none"}, "notes_on_the_results": {"notes": ["Charges from +1 to −3 were calculated, in a supercell of 48 atoms whose images lie 9.7 Å apart. There, at one mean-value k-point, away from Γ, VASP relaxed 18 defect structures with PBEsol, and then, with r²SCAN+rVV10, the best at each charge that the defect held. A relaxation stops, often at its first step in the second functional, once it is predicted to gain under 4 meV more in the first or 8 meV in the second, and that gain is counted. One that runs out of steps may have up to 50 meV left. The size correction (after Kumagai and Oba) uses a static permittivity of 27 to 34 by axis, from our DFT code's perturbation theory with r²SCAN. That functional gives this crystal a direct gap of only 0.12 eV, so the permittivity is a rough one, from a coarse k-mesh that avoids the points of high symmetry.", "VASP then ran HSE06 on three of the defect's structures and on the perfect cell, with the atoms held. Those are the states that were stable in r²SCAN or might become so, with any other spin that lay lowest in PBEsol but that neither of the two could hold, and the hybrid hasn't tested any other charge. The valence-band top is the perfect cell's highest level, moved by r²SCAN's step from its k-point to the true top, and the gap of 0.1 eV is HSE06's by our DFT code. Spin–orbit coupling is left out, and may narrow that gap by up to about 1 eV.", "As the Fermi level rises through the gap, the defect's charge goes from 0 to −1. (0/−1) is shallow: no deeper state of its hole was found, and a hydrogen-like model with a calculated band mass of 0.26 free-electron masses binds it by under 0.01 eV. No positive state was found to be stable in the gap.", "Counting from the valence-band top, the study from r²SCAN+rVV10's energies, in the same gap, has (0/−1) shallow, under 0.01 eV from the valence-band top by a hydrogen-like model.", "At a charge of −1, it has 3 Ag at 2.82 to 2.85 Å, 3 Bi at 2.90 Å and 3 Ca at 3.69 to 3.86 Å, where Ca had 6 Ag at 3.13 to 3.72 Å, 6 Bi at 3.25 to 3.55 Å and 2 Ca at 3.88 Å (of which 1 Ca is now 4.16 Å away, 3 Ag are now 4.27 to 4.41 Å away and 3 Bi are now 4.35 to 4.40 Å away), and lies 1.4 Å off the site.", "In HSE06 some of the charge is in a band at a charge of 0, so that state is left out.", "These further numbers aren't settled. A state at a charge of 0 isn't counted, since some of the charge is in a band. If it is counted, then by HSE06's own states, at 0, −1 and −2, (0/−1) lies 0.58 eV inside the valence band. The energy of so spread a hole depends on the cell. At its one k-point, the perfect crystal's highest filled level lies 0.82 eV below the valence-band top, and the hole gains up to 0.10 eV by exchange with itself.", "With so narrow a gap in r²SCAN the bands are far from parabolic, so the band mass is rough, and so is a shallow level's depth. Only the nearest neighbours are listed, so longer bonds may be left out.", "The remaining notes are on the crystal's structure and ground state.", "In r²SCAN+rVV10, a gap as narrow as this crystal's is often half the real one, or less.", "Spin–orbit coupling takes the ground state's density of states at the Fermi level from 0.00 to 0.04 per eV per atom."]}, "run_times": {"this_property": ["Our DFT code, r²SCAN single point, 2 runs (6 atoms): 6 s (75 k-points) and 9 s (320 k-points) on 4 vCPUs (AMD EPYC).", "Our DFT code, r²SCAN single point with band energies, 6 runs (6 atoms): from 9 s (196 k-points, bands at 3 k-points) to 20 s (196 k-points, bands at 88 k-points) on 4 vCPUs (AMD EPYC), summing to 73 s.", "Our DFT code, HSE06 single point with band energies, 4 runs (6 atoms, 144 k-points): from 43 s (bands at 2 k-points) to 2.6 min (bands at 13 k-points) on 16 vCPUs (AMD EPYC), summing to 8.4 min.", "Our DFT code, r²SCAN DFPT permittivity and Born charges with their ground state (6 atoms, 75 k-points): 3.6 min on 4 vCPUs (AMD EPYC).", "Our DFT code, r²SCAN DFPT Γ-point phonons with their ground state (6 atoms, 75 k-points): 12 min on 4 vCPUs (AMD EPYC).", "pydefect, finite-size charge corrections, 20 runs: 2 to 3 s each on 4 vCPUs, summing to 53 s.", "Its runs, timed or not, include those on the perfect crystal, and the semilocal search for the defect's structures."]}}